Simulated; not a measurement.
{"material": "GaN with Sc on 50% of the cation sites, with the dopants in quasi-random arrangement 4, stress-free", "series": ["GaN with 24 Sc on cation sites, in a cell of 48 formula units, stress-free: the dopants' arrangement changes", "GaN with n Sc on cation sites, in a cell of 48 formula units, with the dopants in quasi-random arrangement 4, stress-free: the number n changes"], "method": "Plane-wave PAW DFT in our DFT code, with static nuclei, in a neutral periodic cell of 48 formula units, Ga24Sc24N48. Structures were searched with the learned potential PET-MAD, which also proposed the steps, and relaxed on r²SCAN+rVV10's forces at the k-point (¼, ¼, ¼). Values in r²SCAN, PBEsol and LDA are each relaxed again in that functional, on its own lattice, and HSE06's are single points on the r²SCAN+rVV10 structures. Energies, gaps and charges are taken on four k-points that include Γ, after a search for lower electronic states, which also tries spin in the main method, and in the others if the gap is narrow. A gap is between the last filled and the first empty level there, a defect's included. The smooth cutoff is centred at 570 eV, or 510 eV in HSE06. The cell's size and c/a are free, and it keeps its hexagonal shape. The cations are in one fixed quasi-random arrangement. Coordinations are Hoppe's effective ones, with their weighted bond lengths. The dopants' and vacancies' sites aren't searched again in the reversed state, so it can differ in energy. Uniform reversal is a climbing elastic band on which the columns of atoms along c are held in step. The atoms are otherwise free. A barrier is its top over the starting state. That top wasn't tested for a second unstable direction, so a lower way may lie beside it. The polarisation is half the charge that a reversal moves along c, by Berry phases. Those phases, and the images' and the reversed state's energies, are at (¼, ¼, ¼). The steepest slope is the field along c at which the band's own path would run downhill throughout. Nothing is relaxed in a field, so it only estimates the intrinsic coercive field. Real films switch by nuclei and moving walls, at lower fields. The free path holds no atoms, and its barrier depends on the cell's size. It was searched with PET-MAD, on which its way between the saddles rests. The other methods have only the saddle that is highest in the main one.", "known_errors": ["The checks against measurements give mean differences, for r²SCAN+rVV10 unless another method is named. Our marks were set beforehand. A value's is in brackets, and changes between compositions or stresses have to be within 50% of their size, with 80% going the right way.", "The polarisation, against the remanent one of AlScN, AlBN, AlYN, AlGdN, GaScN and ZnMgO films: 7% off on 15 values (mark 10%); the changes are 37% off; 6 of 6 go the right way. This met our marks.", "The steepest slope of a uniform reversal's energy against its polarisation, in stress-free cells, against alloy films' coercive fields: 4.0 times as large on 9 values (mark 50%). This missed our marks. In clamped AlScN it's 6 times. Films switch by nuclei and moving walls.", "That slope's relative changes, against those of coercive fields: the changes are 39% off; 12 of 14 go the right way. This met our marks.", "Barriers have no measured values. Other dopants weren't checked, nor the effects of vacancies.", "VASP's r²SCAN+rVV10 differs by 1% on 6 barriers (of 228 meV per formula unit on average).", "In undoped crystals, on 24 barriers (of 409 meV per formula unit on average), the differences from the RPA are 3% for r²SCAN+rVV10, 4% for r²SCAN, 8% for PBEsol, 4% for LDA and 2% for HSE06.", "The free path is searched twice, the second time harder, and the lower sound one is kept. ", "Our DFT code warns that the Berry phases' mesh is coarse, but 2×2×4 k-points changed 7 polarisations by 0.2% at most.", "Another quasi-random arrangement of the dopants changed 12 uniform barriers by 4% on average, and 19 meV per formula unit at most."], "starting_state": {"r²SCAN+rVV10": {"a_A": 3.389, "c_A": 5.064, "c_over_a": 1.494, "mean_u": 0.4031, "least_and_most_buckling_of_a_column_A": [0.38, 0.59], "volume_per_cation_site_A3": 25.19, "by_element": {"Ga": {"coordination": 4.0, "bond_A": 1.966, "bader_charge_e": 1.63}, "Sc": {"coordination": 4.0, "bond_A": 2.088, "bader_charge_e": 1.89}, "N": {"coordination": 3.9, "bond_A": 2.018, "bader_charge_e": -1.76}}}, "gap_eV": {"r²SCAN+rVV10": 3.04, "HSE06": 3.81}}, "uniform_reversal": {"by the layered hexagonal structure": {"motion": "Each buckled layer flattens, and buckles the other way.", "barrier_meV_per_formula_unit": {"r²SCAN+rVV10": 81.7, "r²SCAN": 92.6, "PBEsol": 66.4, "LDA": 61.0, "HSE06": 89.4}, "polarisation_uC_per_cm2": {"r²SCAN+rVV10": 97.1, "r²SCAN": 99.8, "PBEsol": 96.5, "LDA": 93.5}, "steepest_slope_as_a_field_there_and_back_MV_per_cm": {"r²SCAN+rVV10": [9.2, 9.0], "r²SCAN": [9.7, 9.6], "PBEsol": [7.6, 7.5], "LDA": [7.6, 7.5]}, "reversed_state's_energy_meV_per_formula_unit": {"r²SCAN+rVV10": 0.0, "r²SCAN": 0.0, "PBEsol": 0.0, "LDA": -0.1}, "r²SCAN+rVV10": {"anions'_mean_travel_against_the_cations_A": 0.981, "effective_charge_of_an_anion_over_that_travel_e": -3.11, "images": {"charge_switched_uC_per_cm2": [0.0, 7.5, 16.4, 27.4, 42.3, 64.6, 96.8, 129.3, 151.6, 166.6, 177.8, 186.8, 194.2], "energy_meV_per_formula_unit": [0.0, 3.2, 12.7, 28.1, 48.7, 70.3, 81.0, 70.0, 48.0, 27.5, 12.4, 3.2, 0.0], "largest_force_left_eV_per_A": 0.03}}, "top": {"r²SCAN+rVV10": {"a_A": 3.515, "c_A": 4.521, "c_over_a": 1.286, "mean_u": 0.4997, "least_and_most_buckling_of_a_column_A": [0.0, 0.0], "volume_per_cation_site_A3": 24.19, "by_element": {"Ga": {"coordination": 4.1, "bond_A": 2.016, "bader_charge_e": 1.66}, "Sc": {"coordination": 4.8, "bond_A": 2.136, "bader_charge_e": 1.89}, "N": {"coordination": 4.4, "bond_A": 2.074, "bader_charge_e": -1.77}}}, "gap_eV": {"r²SCAN+rVV10": 1.96, "HSE06": 2.76}}}}, "lowest_free_path_found": {"search": "PET-MAD relaxed 10 paths, towards 1 reversed state. The one that was kept, by its r²SCAN+rVV10 top, began as the route by the layered hexagonal structure, taken as a moving front. It has 11 high summits in PET-MAD, of which r²SCAN+rVV10 refined 1.", "barrier_meV_per_formula_unit": {"r²SCAN+rVV10": 54.2, "r²SCAN": 58.2, "PBEsol": 47.4, "LDA": 43.9, "HSE06": 57.9}, "r²SCAN+rVV10": {"barrier_eV_per_cell": 2.6, "barrier_over_the_lowest_uniform_one": 0.66, "columns_at_the_top": {"under a fifth of the way": 9, "on their way": 11, "over four fifths of the way": 4}}, "top": {"r²SCAN+rVV10": {"a_A": 3.461, "c_A": 4.778, "c_over_a": 1.381, "mean_u": 0.4917, "least_and_most_buckling_of_a_column_A": [-0.41, 0.45], "volume_per_cation_site_A3": 24.78, "by_element": {"Ga": {"coordination": 3.9, "bond_A": 1.97, "bader_charge_e": 1.64}, "Sc": {"coordination": 4.3, "bond_A": 2.116, "bader_charge_e": 1.89}, "N": {"coordination": 3.9, "bond_A": 2.032, "bader_charge_e": -1.77}}}, "gap_eV": {"r²SCAN+rVV10": 2.25, "HSE06": 3.06}}}, "changes": {"from": "GaN with Sc on 50% of the cation sites, stress-free", "the barrier to uniform reversal by the layered hexagonal structure, in meV per formula unit": {"r²SCAN+rVV10": 2.9, "r²SCAN": 2.0, "PBEsol": 2.1, "LDA": 3.4, "HSE06": 1.5, "methods_agree_on_the_sign": "too close to tell"}, "the barrier on the lowest free path found, in meV per formula unit": {"r²SCAN+rVV10": 0.5, "PBEsol": -1.3, "HSE06": 1.1, "methods_agree_on_the_sign": "too close to tell among these, but there is no value in r²SCAN and LDA", "note": "The other case's record lists a doubt on this."}, "the polarisation that reverses by the layered hexagonal structure, in μC/cm²": {"r²SCAN+rVV10": -3.8, "r²SCAN": -3.2, "PBEsol": -4.8, "LDA": -6.1, "methods_agree_on_the_sign": "yes"}}, "r²SCAN+rVV10_structure_at_the_top_by_the_layered_hexagonal_structure": {"cell_A": [[10.545, 0.0, 0.0], [0.0, 12.177, 0.0], [0.0, 0.0, 9.041]], "fractional_positions": {"Ga": "0.9967 0.9956 0.9712; 0.0040 0.1644 0.2265; 0.1642 0.4215 0.2246; 0.9951 0.0010 0.4784; 0.0002 0.1623 0.7240; 0.1612 0.7572 0.9710; 0.0053 0.6705 0.2244; 0.1644 0.9182 0.2264; 0.9941 0.6742 0.7249; 0.1564 0.9181 0.7232; 0.4984 0.2507 0.4744; 0.3306 0.1604 0.7275; 0.5039 0.7508 0.9761; 0.3251 0.6699 0.2253; 0.3341 0.5031 0.4791; 0.5023 0.7432 0.4749; 0.5065 0.9108 0.7260; 0.6689 0.9935 0.9785; 0.8323 0.2464 0.4766; 0.8387 0.4183 0.7280; 0.8359 0.7568 0.9790; 0.8338 0.7541 0.4712; 0.6755 0.6729 0.7271; 0.8337 0.9138 0.7242", "Sc": "0.1624 0.2463 0.9745; 0.1634 0.2499 0.4770; 0.1680 0.4181 0.7268; 0.0001 0.5101 0.9746; 0.0008 0.5055 0.4769; 0.1609 0.7543 0.4758; 0.3295 0.9916 0.9707; 0.4977 0.2455 0.9760; 0.3306 0.1642 0.2273; 0.4956 0.4190 0.2285; 0.3310 0.9958 0.4813; 0.4975 0.4158 0.7259; 0.3300 0.5088 0.9804; 0.4966 0.9066 0.2245; 0.3354 0.6757 0.7275; 0.8388 0.2430 0.9723; 0.6692 0.1616 0.2277; 0.8397 0.4113 0.2261; 0.6660 0.9915 0.4775; 0.6662 0.1627 0.7234; 0.6712 0.5040 0.9728; 0.6702 0.6695 0.2249; 0.8445 0.9174 0.2247; 0.6721 0.5014 0.4806", "N": "0.0125 0.0057 0.2258; 0.1589 0.2580 0.2277; 0.9886 0.1611 0.4796; 0.1751 0.4222 0.4834; 0.9935 0.9996 0.7238; 0.1671 0.2402 0.7240; 0.0017 0.1519 0.9706; 0.1642 0.4181 0.9672; 0.0084 0.5080 0.2263; 0.1650 0.7547 0.2256; 0.9893 0.6740 0.4764; 0.1541 0.9242 0.4810; 0.9940 0.5089 0.7252; 0.1563 0.7561 0.7218; 0.9996 0.6812 0.9731; 0.1534 0.9143 0.9684; 0.3261 0.9913 0.2259; 0.5002 0.2497 0.2198; 0.3399 0.1683 0.4714; 0.4950 0.4152 0.4781; 0.3344 0.9947 0.7261; 0.4892 0.2426 0.7301; 0.3291 0.1598 0.9830; 0.4999 0.4191 0.9760; 0.3209 0.5070 0.2248; 0.4892 0.7375 0.2223; 0.3394 0.6641 0.4780; 0.4967 0.9021 0.4747; 0.3348 0.5063 0.7339; 0.5138 0.7511 0.7284; 0.3294 0.6834 0.9738; 0.5096 0.9119 0.9753; 0.6675 0.9922 0.2346; 0.8437 0.2398 0.2219; 0.6638 0.1712 0.4775; 0.8377 0.4065 0.4720; 0.6684 0.9905 0.7211; 0.8405 0.2546 0.7269; 0.6679 0.1536 0.9740; 0.8378 0.4154 0.9824; 0.6694 0.4997 0.2277; 0.8472 0.7478 0.2226; 0.6711 0.6748 0.4749; 0.8405 0.9133 0.4747; 0.6764 0.5048 0.7248; 0.8343 0.7537 0.7272; 0.6720 0.6769 0.9766; 0.8329 0.9180 0.9741"}}, "run_times": ["one route's r²SCAN+rVV10 relaxations and elastic bands in our DFT code, with starts and steps from PET-MAD (96 atoms): 1,008 s on 8 vCPUs (Intel Xeon).", "a search for paths with PET-MAD, and its r²SCAN+rVV10 saddles in our DFT code, 2 runs (96 atoms): 2,391 to 5,306 s each on 16 vCPUs (Intel Xeon).", "r²SCAN+rVV10 single points in our DFT code, with a search for lower electronic states and Bader charges (96 atoms): 1,527 s on 8 vCPUs (Intel Xeon).", "the phases, bands and saddle relaxed again in r²SCAN, in our DFT code, with steps from PET-MAD (96 atoms): 1,076 s on 8 vCPUs (Intel Xeon).", "r²SCAN single points in our DFT code, with a search for lower electronic states (96 atoms): 881 s on 8 vCPUs (Intel Xeon).", "the phases, bands and saddle relaxed again in PBEsol, in our DFT code, with steps from PET-MAD (96 atoms): 1,276 s on 8 vCPUs (Intel Xeon).", "PBEsol single points in our DFT code, with a search for lower electronic states (96 atoms): 315 s on 8 vCPUs (Intel Xeon).", "the phases, bands and saddle relaxed again in LDA, in our DFT code, with steps from PET-MAD (96 atoms): 877 s on 8 vCPUs (Intel Xeon).", "LDA single points in our DFT code, with a search for lower electronic states (96 atoms): 136 s on 8 vCPUs (AMD EPYC).", "HSE06 single points in our DFT code, with a search for lower electronic states (96 atoms): 1,862 s on 16 vCPUs (Intel Xeon).", "r²SCAN+rVV10 single points in our DFT code, with a search for lower electronic states and Berry phases (96 atoms): 681 s on 8 vCPUs (AMD EPYC).", "r²SCAN single points in our DFT code, with a search for lower electronic states and Berry phases (96 atoms): 901 s on 8 vCPUs (Intel Xeon).", "PBEsol single points in our DFT code, with a search for lower electronic states and Berry phases (96 atoms): 403 s on 8 vCPUs (Intel Xeon).", "LDA single points in our DFT code, with a search for lower electronic states and Berry phases (96 atoms): 122 s on 8 vCPUs (Intel Xeon)."]}